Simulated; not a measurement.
{"formula": "Li4Mn3Ti3Sn2O16", "space_group": "Cm", "property": "Bader charges", "method": {"name": "r²SCAN+U (U = 1.7 eV on Mn and 1.4 eV on Ti), with Bader's analysis of the density", "program": "our DFT code", "known_error": "In our tests on over 100 crystals, our DFT code's and VASP's mean charges of an element differed by 0.01 e in the median, and by about 0.3 e at most, in perchlorates, where our DFT code's match a calculation with all the electrons."}, "notes": ["Sites are numbered by element in the order of the structure's list, and are given only where an element's atoms differ by 0.05 e or more.", "A Bader charge is not an oxidation state: in a salt it's usually smaller, and in an alloy it also counts how the atoms share the space.", "Our own script averages the atoms' charges, and gives any maximum of the density on a bond between two like atoms of a non-metal or metalloid to those atoms.", "The values leave out spin–orbit coupling.", "The remaining notes are on the crystal's structure and ground state.", "In our tests on oxides, the gap in r²SCAN with a U missed measured ones by 0.5 eV on average, and was about as often too wide as too narrow.", "r²SCAN+U can choose the wrong magnetic order, or give one to a crystal that really has none."], "caution": "The crystal's structure or ground state is in some doubt; see the notes after the results.", "values": {"mean_charges_e": {"Li": 0.9, "Mn": 1.72, "Ti": 2.37, "Sn": 2.56, "O": -1.31}, "charges_of_unlike_sites_e": {"Mn1": 1.54, "Mn2": 1.82, "O1": -1.27, "O2": -1.32, "O3": -1.33, "O4": -1.24, "O5": -1.26, "O6": -1.32, "O7": -1.3, "O8": -1.3, "O9": -1.33, "O10": -1.33, "O11": -1.32, "O12": -1.36}, "mean_basin_volumes_Å3": {"Li": 3.1, "Mn": 8.6, "Ti": 6.8, "Sn": 10.3, "O": 13.9}}, "structure": {"cell": {"a": 10.566, "b": 5.87, "c": 9.715, "beta": 92.15}, "sites": [["Li", "2a", 0, 0, 0], ["Li", "2a", 0.0131, 0, 0.5029], ["Li", "2a", 0.3345, 0, 0.4097], ["Li", "2a", 0.6616, 0, 0.9085], ["Mn", "2a", 0.8354, 0, 0.2232], ["Mn", "4b", 0.4181, 0.246, 0.7218], ["Ti", "2a", 0.1718, 0, 0.7302], ["Ti", "4b", 0.0907, 0.2532, 0.225], ["Sn", "2a", 0.3378, 0, 1.0004], ["Sn", "2a", 0.6766, 0, 0.5019], ["O", "2a", 0.003, 0, 0.8132], ["O", "2a", 0.0159, 0, 0.3179], ["O", "2a", 0.1688, 0, 0.1151], ["O", "2a", 0.3349, 0, 0.6233], ["O", "2a", 0.4788, 0, 0.8438], ["O", "2a", 0.5232, 0, 0.345], ["O", "2a", 0.6551, 0, 0.1159], ["O", "2a", 0.8523, 0, 0.6046], ["O", "4b", 0.0989, 0.2411, 0.6103], ["O", "4b", 0.2354, 0.2671, 0.3545], ["O", "4b", 0.2506, 0.2201, 0.8559], ["O", "4b", 0.432, 0.2506, 0.1048]], "relaxed_in": "r²SCAN+U (U = 1.7 eV on Mn and 1.4 eV on Ti)", "starting_structure": "a calculated one from the Materials Project"}, "ground_state": {"method": "r²SCAN+U", "program": "our DFT code", "energy_above_hull_meV_per_atom": 37, "magnetic_order": "ferrimagnetic", "kind_of_order_is_decided_in_this_method": false}, "notes_on_the_results": {"notes": ["The remaining notes are on the crystal's structure and ground state.", "The magnetic order is undecided, since most of the net moment is that of Mn spins, alone or in chains or layers, on which the other spins' couplings largely cancel, and no order was obtained that differs only in that these alternate."]}, "run_times": {"this_property": ["Our DFT code, r²SCAN+U single point with Bader charges (28 atoms, 128 k-points, spin-polarised): 2.7 min on 16 vCPUs (Intel Xeon)."]}}